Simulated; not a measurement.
{"formula": "SrCa7Mn7TiO22", "space_group": "Cm", "property": "electric field gradients and quadrupole couplings", "method": {"name": "r²SCAN+U (U = 1.7 eV on Mn and 1.4 eV on Ti)", "program": "dft", "known_error": "In our tests on 74 crystals, none a known magnet or with a U, 83 quadrupole couplings lay typically 10% from the measured ones, but small ones can be far off, and in four salts with nearly degenerate d orbitals Fe's Mössbauer splittings were mostly 1.6 to 3 times too large."}, "notes": ["The gradients are for atoms at rest. Vzz is the tensor's principal value of largest size. A coupling is the size of eQVzz/h, for the isotope's tabulated quadrupole moment Q (Stone, IAEA, INDC(NDS)-0833, 2021). A site's number counts its element's sites in the structure's order.", "The gradients are those of the magnetic state, whose order, uneven filling of the orbitals or slight distortion can give a site a gradient or an asymmetry that the structure's symmetry forbids. Where it makes a site's atoms differ, the largest is given. An NQR line leaves out the hyperfine field of that order, which would split it.", "The remaining notes are on the crystal's structure and ground state.", "r²SCAN+U can choose the wrong magnetic order, or give one to a crystal that really has none."], "caution": "Some of these results are doubtful; see the notes after them.", "structure": {"cell": {"a": 10.622, "b": 10.658, "c": 7.659, "beta": 89.96}, "sites": [["Sr", "2a", -0.0081, 0, -0.0233], ["Ca", "2a", -0.003, 0, 0.4827], ["Ca", "2a", 0.4768, 0, 0.4808], ["Ca", "2a", 0.5008, 0, 0.9758], ["Ca", "4b", 0.2407, 0.2461, 0.9762], ["Ca", "4b", 0.2561, 0.2383, 0.4828], ["Mn", "2a", 0.2456, 0, 0.7259], ["Mn", "2a", 0.2456, 0, 0.2322], ["Mn", "2a", 0.7447, 0, 0.7214], ["Mn", "4b", 0.4994, 0.2497, 0.223], ["Mn", "4b", 0.5, 0.2486, 0.7322], ["Ti", "2a", 0.7386, 0, 0.2556], ["O", "2a", 0.2129, 0, 0.4782], ["O", "2a", 0.6937, 0, 0.4744], ["O", "4b", 0.1265, 0.1268, 0.7723], ["O", "4b", 0.1259, 0.376, 0.1696], ["O", "4b", 0.1265, 0.3761, 0.7884], ["O", "4b", 0.1275, 0.1266, 0.1767], ["O", "4b", 0.3756, 0.1231, 0.2559], ["O", "4b", 0.3756, 0.1229, 0.7059], ["O", "4b", 0.3735, 0.3762, 0.2581], ["O", "4b", 0.3731, 0.3758, 0.6892], ["O", "4b", 0.5351, 0.2456, 0.4766], ["O", "4b", 0.4574, 0.2524, 0.9778]], "relaxed_in": "r²SCAN+U (U = 1.7 eV on Mn and 1.4 eV on Ti)", "starting_structure": "a calculated one from the Materials Project"}, "values": {"sites": {"Sr": {"Vzz_1e21_V_per_m2": 8.9, "asymmetry": 0.45, "isotope": "87Sr", "quadrupole_coupling_size_MHz": 65.6, "highest_NQR_line_MHz": 10.8}, "Ca1": {"Vzz_1e21_V_per_m2": -2.35, "asymmetry": 0.46, "isotope": "43Ca", "quadrupole_coupling_size_MHz": 2.32, "highest_NQR_line_MHz": 0.487}, "Ca2": {"Vzz_1e21_V_per_m2": -0.57, "asymmetry": 0.55, "isotope": "43Ca", "quadrupole_coupling_size_MHz": 0.559, "highest_NQR_line_MHz": 0.116}, "Ca3": {"Vzz_1e21_V_per_m2": 2.38, "asymmetry": 0.14, "isotope": "43Ca", "quadrupole_coupling_size_MHz": 2.35, "highest_NQR_line_MHz": 0.502}, "Ca4": {"Vzz_1e21_V_per_m2": 3.14, "asymmetry": 0.81, "isotope": "43Ca", "quadrupole_coupling_size_MHz": 3.1, "highest_NQR_line_MHz": 0.617}, "Ca5": {"Vzz_1e21_V_per_m2": -1.95, "asymmetry": 0.44, "isotope": "43Ca", "quadrupole_coupling_size_MHz": 1.92, "highest_NQR_line_MHz": 0.403}, "Mn1": {"Vzz_1e21_V_per_m2": -3.74, "asymmetry": 0.01, "Vzz_axis": "towards a neighbouring O", "isotope": "55Mn", "quadrupole_coupling_size_MHz": 29.8, "highest_NQR_line_MHz": 8.94}, "Mn2": {"Vzz_1e21_V_per_m2": -2.59, "asymmetry": 0.09, "Vzz_axis": "at 74° to its shortest bond (to O)", "isotope": "55Mn", "quadrupole_coupling_size_MHz": 20.6, "highest_NQR_line_MHz": 6.18}, "Mn3": {"Vzz_1e21_V_per_m2": 1.56, "asymmetry": 0.38, "Vzz_axis": "towards a neighbouring O", "isotope": "55Mn", "quadrupole_coupling_size_MHz": 12.5, "highest_NQR_line_MHz": 3.65}, "Mn4": {"Vzz_1e21_V_per_m2": 2.31, "asymmetry": 0.82, "Vzz_axis": "towards a neighbouring O", "isotope": "55Mn", "quadrupole_coupling_size_MHz": 18.4, "highest_NQR_line_MHz": 5.01}, "Mn5": {"Vzz_1e21_V_per_m2": -1.94, "asymmetry": 0.49, "Vzz_axis": "at 88° to its shortest bond (to O)", "isotope": "55Mn", "quadrupole_coupling_size_MHz": 15.5, "highest_NQR_line_MHz": 4.46}, "Ti": {"Vzz_1e21_V_per_m2": 6.44, "asymmetry": 0.08, "isotope": "49Ti", "quadrupole_coupling_size_MHz": 38.5, "highest_NQR_line_MHz": 8.24}, "O1": {"Vzz_1e21_V_per_m2": 5.25, "asymmetry": 0.12, "isotope": "17O", "quadrupole_coupling_size_MHz": 3.25, "highest_NQR_line_MHz": 0.971}, "O2": {"Vzz_1e21_V_per_m2": 2.64, "asymmetry": 0.23, "isotope": "17O", "quadrupole_coupling_size_MHz": 1.63, "highest_NQR_line_MHz": 0.485}, "O3": {"Vzz_1e21_V_per_m2": 9.4, "asymmetry": 0.3, "isotope": "17O", "quadrupole_coupling_size_MHz": 5.82, "highest_NQR_line_MHz": 1.72}, "O4": {"Vzz_1e21_V_per_m2": 6.95, "asymmetry": 0.3, "isotope": "17O", "quadrupole_coupling_size_MHz": 4.3, "highest_NQR_line_MHz": 1.27}, "O5": {"Vzz_1e21_V_per_m2": 9.6, "asymmetry": 0.41, "isotope": "17O", "quadrupole_coupling_size_MHz": 5.94, "highest_NQR_line_MHz": 1.73}, "O6": {"Vzz_1e21_V_per_m2": 9.54, "asymmetry": 0.37, "isotope": "17O", "quadrupole_coupling_size_MHz": 5.91, "highest_NQR_line_MHz": 1.73}, "O7": {"Vzz_1e21_V_per_m2": 9.26, "asymmetry": 0.4, "isotope": "17O", "quadrupole_coupling_size_MHz": 5.73, "highest_NQR_line_MHz": 1.67}, "O8": {"Vzz_1e21_V_per_m2": 9.21, "asymmetry": 0.37, "isotope": "17O", "quadrupole_coupling_size_MHz": 5.7, "highest_NQR_line_MHz": 1.67}, "O9": {"Vzz_1e21_V_per_m2": 6.09, "asymmetry": 0.68, "isotope": "17O", "quadrupole_coupling_size_MHz": 3.77, "highest_NQR_line_MHz": 1.05}, "O10": {"Vzz_1e21_V_per_m2": 9.14, "asymmetry": 0.44, "isotope": "17O", "quadrupole_coupling_size_MHz": 5.66, "highest_NQR_line_MHz": 1.64}, "O11": {"Vzz_1e21_V_per_m2": 10.8, "asymmetry": 0.02, "isotope": "17O", "quadrupole_coupling_size_MHz": 6.7, "highest_NQR_line_MHz": 2.01}, "O12": {"Vzz_1e21_V_per_m2": 11.5, "asymmetry": 0.07, "isotope": "17O", "quadrupole_coupling_size_MHz": 7.1, "highest_NQR_line_MHz": 2.13}}}, "ground_state": {"method": "r²SCAN+U", "program": "dft", "energy_above_hull_meV_per_atom": 89, "magnetic_order": "ferrimagnetic", "kind_of_order_is_decided_in_this_method": false}, "notes_on_the_results": {"notes": ["At Mn4, a coarser mesh of k-points changes the gradient by 5%.", "At Mn5, a coarser mesh of k-points changes the gradient by 6%.", "By Löwdin's projections, Mn1's d orbitals hold 5.12 electrons, and dxy + dx²−y² − (dxz + dyz)/2 − dz² is −0.44, with z along the axis of Vzz; Mn2's d orbitals hold 5.11 electrons, and dxy + dx²−y² − (dxz + dyz)/2 − dz² is −0.34, with z along the axis of Vzz; Mn4's d orbitals hold 4.97 electrons, and dxy + dx²−y² − (dxz + dyz)/2 − dz² is +0.09, with z along the axis of Vzz. These counts move charge from anions to cations, so they compare only between sites with like neighbours, and to about 0.03 electron. A positive imbalance makes Vzz more positive, but uneven p orbitals, which aren't counted, often outweigh it.", "At Sr, Ca1, Ca2, Ca3, Ca4, Ca5, Ti, O1, O2, O3, O4, O5, O6, O7, O8, O9, O10, O11 and O12, a coarser mesh of k-points may change the gradient by up to a quarter, or by 0.04 × 10²¹ V/m² where it is small.", "Where the asymmetry is near 1, Vzz's sign and axis say little.", "The remaining notes are on the crystal's structure and ground state.", "The crystal's relaxation moved far from the starting structure.", "The magnetic order is undecided, since the lowest states are too close to rank with confidence.", "Against the structure on which the magnetic orders were first compared, the lowest one's relaxation shifts atoms by up to 0.05 Å.", "The electrons with a U may settle in several states, and this is the lowest that a search found in this cell.", "The crystal comes out as a metal with its U, which suits insulators: a U favours moments, and an order of charges or orbitals that would open a gap can be missed."]}, "run_times": {"this_property": ["r²SCAN+U single point with electric field gradients, 2 runs (38 atoms, spin-polarised): 3.7 min (128 k-points) and 4.5 min (250 k-points) on 16 vCPUs.", "r²SCAN+U single point (38 atoms, 200 k-points, spin-polarised): 6.8 min on 16 vCPUs (Intel Xeon).", "Together these used 4.0 vCPU-hours."]}}